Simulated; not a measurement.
{"formula": "Hf2Co2Pt", "space_group": "P4/mbm", "property": "orbital make-up of the electronic states", "method": {"name": "r²SCAN, with Löwdin's projections of the states", "program": "our DFT code", "known_error": "In our tests on 61 crystals, our DFT code and VASP agreed within 0.05 eV on a centre and 1 point on a share nine times in ten, but another choice of orbitals often changes a share by 10 to 60% of itself, and typically moves a centre by 0.1 eV, or by 0.3 for an early metal's d and 0.7 for a metal's p."}, "notes": ["Our DFT code projects the states on free atoms' orbitals, made orthogonal by Löwdin's method, and our own script averages over energy, so counts and shares are approximate.", "A shell's centre is the mean energy of the middle 80% of its filled states, over all its element's atoms, and its marks are the means around their 10% and 90% points. Its count includes its share of the bonds, so a formally empty shell has one too.", "Energies are from the Fermi level, and states are counted down to −12 eV, or −17 for Hf 5d. A shell may have gaps between its marks, so its centre is a mean and needn't be a level. Weight in a distant band can pull a mark far out, and the centre too.", "Densities of states are of both spins, and are converged to about 5%, except beside narrow peaks and in dips. Those at the Fermi level are averaged over about 0.1 eV, so beside a steep edge they take in its tail.", "The rest of the states lies in shells that aren't named, such as most elements' outer s, or in no orbital, as between the atoms. Most metals' empty p shells aren't projected on, so their neighbours' counts and shares take in part of that weight.", "These states are calculated without spin–orbit coupling, which would split Hf 5d and Pt 5d.", "The remaining notes are on the crystal's structure and ground state.", "r²SCAN puts the magnetic metals Cr, Fe and Co too low in energy beside many of their compounds, so one that has been made can seem unstable, most of all where that element is among its competing phases.", "r²SCAN can give a metal moments that are too large, or that the real one lacks, and can choose the wrong order."], "caution": "The crystal's structure or ground state is in some doubt; see the notes after the results.", "values": {"filled_shells": {"Hf 5d": {"electrons_per_atom": 3.1, "centre_eV": -2.76, "lower_mark_eV": -5.1, "upper_mark_eV": -0.5}, "Co 3d": {"electrons_per_atom": 7.8, "centre_eV": -2.19, "lower_mark_eV": -3.9, "upper_mark_eV": -0.9}, "Pt 5d": {"electrons_per_atom": 8.9, "centre_eV": -3.61, "lower_mark_eV": -4.9, "upper_mark_eV": -1.5}}, "states_at_the_fermi_level_per_eV_per_atom": 0.62, "mean_states_per_eV_per_atom_in_ranges_from_the_fermi_level": {"−1.5 to 0 eV": 0.97, "−0.3 to 0 eV": 0.6, "0 to 0.3 eV": 0.67, "0 to 1.5 eV": 0.67}, "shares_at_the_fermi_level_percent": {"Hf 5d": 45, "Co 3d": 31, "Pt 5d": 5, "the rest": 19}, "states_at_the_fermi_level_per_eV_per_atom_of_its_element": {"Hf 5d": 0.71, "Co 3d": 0.48, "Pt 5d": 0.17}}, "structure": {"cell": {"a": 6.854, "c": 3.291}, "sites": [["Hf", "4g", 0.1807, 0.6807, 0], ["Co", "4h", 0.3806, 0.8806, 0.5], ["Pt", "2b", 0, 0, 0.5]], "relaxed_in": "r²SCAN", "starting_structure": "a calculated one from the Alexandria database"}, "ground_state": {"method": "r²SCAN", "program": "our DFT code", "energy_above_hull_meV_per_atom": 114, "magnetic_order": "ferromagnetic", "kind_of_order_is_decided_in_this_method": false}, "notes_on_the_results": {"notes": ["Within 1.5 eV of the Fermi level the density of states, per eV and atom and averaged over about 0.1 eV, is highest (1.57) at the lower end of that range. Within 1.5 eV of the Fermi level it is lowest (0.45) at +0.65 eV.", "The remaining notes are on the crystal's structure and ground state.", "The magnetic order is undecided, since the lowest states are too close to rank with confidence."]}, "run_times": {"this_property": ["Our DFT code, r²SCAN single point with density of states (10 atoms, 275 k-points, 2,000-point k-mesh for the density of states, spin-polarised): 1.8 min on 16 vCPUs (Intel Xeon)."]}}